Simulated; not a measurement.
{"formula": "Cu2Ga2Te3S", "space_group": "C2", "property": "point defect", "of": {"defect": "S vacancy"}, "method": {"name": "DD-RSH-CAM supercell at one k-point, with the atoms held where r²SCAN+rVV10 left them after a search in PBEsol, and corrected for its size", "program": "VASP 6.6.1, with our DFT code for the band gap and the permittivities, our DFT code for the step to the valence-band top, and pydefect 0.10.1 for the correction", "known_error": "Seven anion vacancies' levels were 0.2 eV from measured ones on average. Any check of this hybrid's levels against measurement, here or in the notes, used r²SCAN's step from the supercell's highest filled level to the valence-band top. None was repeated with the hybrid's own step, which is used here. That step is calculated in our DFT code, and is taken to be the same in VASP."}, "notes": ["Charges from +2 to −2 were calculated, in a supercell of 48 atoms whose images lie 10.9 Å apart. There, at one mean-value k-point, away from Γ, VASP relaxed eleven defect structures with PBEsol, and then, with r²SCAN+rVV10, the best at each charge that the defect held. A relaxation stops, often at its first step in the second functional, once it is predicted to gain under 4 meV more in the first or 8 meV in the second, and that gain is counted. One that runs out of steps may have up to 50 meV left. The size correction (after Kumagai and Oba) uses a static permittivity of 12.4 to 13.4 by axis.", "The remaining notes are on the crystal's structure and ground state.", "r²SCAN+rVV10 puts Cu's and Ag's filled d levels too high, so such a compound's gap is typically 0.6 to 1.1 eV too narrow, and can close."], "caution": "Some of these results are doubtful; see the notes after them.", "values": {"host_band_gap_eV": 1.81, "stable_charges": [0, -1, -2], "transition_levels": [{"charges": "0/-1", "above_valence_band_eV": 0.99, "below_conduction_band_eV": 0.81}, {"charges": "-1/-2", "above_valence_band_eV": 1.26, "below_conduction_band_eV": 0.55}]}, "structure": {"cell": {"a": 12.885, "b": 5.837, "c": 5.816, "beta": 116.17}, "sites": [["Cu", "4c", 0.113, 0, 0.8357], ["Ga", "4c", 0.1194, 0.4545, 0.3866], ["Te", "2a", 0, 0.7312, 0], ["Te", "4c", 0.2495, 0.7221, 0.7656], ["S", "2b", 0, 0.2252, 0.5]], "relaxed_in": "r²SCAN+rVV10", "starting_structure": "a calculated one, made by putting other elements into a structure from the Materials Project or the Crystallography Open Database and relaxing it with the learned potential PET-OMat"}, "ground_state": {"method": "r²SCAN+rVV10", "program": "our DFT code", "energy_above_hull_meV_per_atom": 29, "magnetic_order": "none"}, "notes_on_the_results": {"notes": ["VASP then ran DD-RSH-CAM on three of the defect's structures and on the perfect cell, with the atoms held. Those are the states that were stable in r²SCAN or might become so, and the hybrid hasn't tested any other charge. The valence-band top is the perfect cell's highest level, moved by DD-RSH-CAM's own step from its k-point to the true top, and the gap of 1.8 eV is DD-RSH-CAM's by our DFT code. These values leave out spin–orbit coupling, which narrows the ground state's gap by 0.09 eV. The step from the perfect cell's highest filled level to the valence-band top is 0.10 eV, by two DD-RSH-CAM runs in our DFT code on r²SCAN+rVV10's structures: the perfect supercell at its one k-point, and the crystal's own cell on a k-mesh. Having only one k-point shifts that level, usually downwards through the exact exchange, and counting the step from it cancels that error. DD-RSH-CAM's share of exact exchange falls from 100% at short range to 9% at long range, which is the inverse of the crystal's electronic permittivity, and is half way between at 0.4 Å. In our tests DD-RSH-CAM gives Cu₂O its measured gap, but makes those of CuCl, CuBr and CuI 0.5 to 0.8 eV too wide.", "As the Fermi level rises through the gap, the defect's charge goes from 0 to −1, then −2. (0/−1) lies 0.99 eV above the valence-band top and 0.81 eV below the conduction-band bottom. (−1/−2) lies 1.26 eV above the valence-band top and 0.55 eV below the conduction-band bottom. No positive state was found to be stable in the gap.", "Counting from the valence-band top, the study from r²SCAN+rVV10's energies, in HSE06's gap of 1.5 eV, has (0/−1) at 0.00 eV; (−1/−2) at 1.18 eV. That puts (0/−1) 1.47 eV and (−1/−2) 0.30 eV below HSE06's conduction-band bottom. Not all of that study's levels are settled.", "At a charge of 0, its 2 nearest Cu (at first 2.27 Å away) move about 0.7 Å inwards, and its 2 nearest Ga (at first 2.34 Å away) move about 0.55 Å inwards. At a charge of −1, with one unpaired electron and 46% of the atoms' spin on two Ga and two Te, its 2 nearest Cu (at first 2.27 Å away) move about 0.75 Å inwards, and its 2 nearest Ga (at first 2.34 Å away) move about 0.5 Å inwards. At a charge of −2, its 2 nearest Cu (at first 2.27 Å away) move about 0.8 Å inwards, and its 2 nearest Ga (at first 2.34 Å away) move about 0.5 Å inwards.", "At a charge of 0, DD-RSH-CAM leaves a force of 0.8 eV/Å, net of any in the perfect cell, on an atom, so that state might gain up to some tenths of an eV by relaxing."]}, "run_times": {"this_property": ["Our DFT code, r²SCAN DFPT permittivity and Born charges with their ground state (8 atoms, 135 k-points, 320-point k-mesh for the density and further k-points of its own for the field's response): 3.1 min on 16 vCPUs (AMD EPYC).", "Our DFT code, RPA@r²SCAN dielectric matrix at one q-point with its ground state (8 atoms, 4 k-points, 819 empty bands, 150 eV screening cutoff): 19 s on 16 vCPUs (AMD EPYC).", "Our DFT code, DD-RSH-CAM single point (8 atoms, 75 k-points): 1.9 min on 16 vCPUs (Intel Xeon).", "Our DFT code, DD-RSH-CAM's screened stand-in single point with band energies (8 atoms, 75 k-points, bands at 2 k-points): 2.4 min on 16 vCPUs (AMD EPYC).", "Our DFT code, r²SCAN single point, 2 runs (8 atoms): 10 s (48 k-points) and 20 s (200 k-points) on 4 vCPUs (AMD EPYC).", "Our DFT code, r²SCAN single point with band energies, 2 runs (8 atoms): 8 s (5×5×5 k-mesh, bands at 4 k-points) and 17 s (135 k-points, bands at 179 k-points) on 16 vCPUs.", "Our DFT code, r²SCAN single point with band energies (8 atoms, 135 k-points, bands at 5 k-points): 18 s on 4 vCPUs (AMD EPYC).", "Our DFT code, HSE06 single point with band energies (8 atoms, 75 k-points, bands at 2 k-points): 91 s on 16 vCPUs (AMD EPYC).", "Our DFT code, r²SCAN DFPT Γ-point phonons, permittivity and Born charges with their ground state (8 atoms, 135 k-points, 320-point k-mesh for the density and further k-points of its own for the field's response): 5.6 min on 4 vCPUs (AMD EPYC 9R45).", "pydefect, finite-size charge corrections, 12 runs: 2 to 3 s each on 4 vCPUs, summing to 25 s.", "Our DFT code, DD-RSH-CAM single point of the perfect supercell for the step to the valence-band top (48 atoms, 1 k-point): 29 s on 16 vCPUs (Intel Xeon).", "Our DFT code, DD-RSH-CAM single point with band edges for the step to the valence-band top (8 atoms, 125 k-points): 44 s on 16 vCPUs (Intel Xeon).", "Its runs, timed or not, include those on the perfect crystal, and the semilocal search for the defect's structures."]}}